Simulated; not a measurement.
{"formula": "Ba2Cu2US5", "space_group": "C2/m", "property": "magnetic ground state among collinear orders", "method": {"name": "r²SCAN", "program": "dft", "known_error": "On compounds of Ce, Yb and the actinides in our tests, it told rightly whether a magnet has a net moment or is an antiferromagnet in 29 of 41, and gave moments to 30 of 43 that have no magnetic order."}, "notes": ["The moments are spins alone, and a site's is that within a sphere whose radius is about 0.4 of its atom's shortest bond.", "A label such as S2 counts that element's sites, in the structure's order.", "A partly filled 5f shell has several states in r²SCAN, and a calculation can end in one that is up to 0.1 eV per atom above the lowest, with another gap and another ranking of the magnetic orders.", "The moments on uranium are the spins alone, without the orbital moment, which opposes the spin and is usually as large or larger. The real moments on uranium, and their order, may be quite different, or they may vanish.", "r²SCAN puts the filled 5f levels of uranium too high and the empty ones too low, so the real gap may be much wider than r²SCAN's."], "caution": "Some of these results are doubtful; see the notes after them.", "structure": {"cell": {"a": 13.632, "b": 4.087, "c": 9.367, "beta": 115.99}, "sites": [["Ba", "4i", 0.1765, 0, 0.6991], ["Cu", "4i", 0.4474, 0, 0.7022], ["U", "2a", 0, 0, 0], ["S", "2d", 0, 0.5, 0.5], ["S", "4i", 0.1433, 0, 0.3071], ["S", "4i", 0.3888, 0, 0.0653]], "relaxed_in": "r²SCAN", "starting_structure": "a calculated one from the Materials Project"}, "values": {"magnetic_order": "ferromagnetic", "kind_of_order_is_decided_in_this_method": false, "net_moment_μB_per_formula_unit": 2.0, "magnetisation_T": 0.099, "site_moments_μB": {"U": 1.93, "S2": -0.04}, "list_of_orders": [{"order": "spins opposed in half of the U–U pairs at 4.08 Å, 1/4 at 7.13 Å and 3/4 at 9.08 Å", "energy_meV_per_magnetic_atom": -84}, {"order": "spins opposed in none of the U–U pairs at 4.08 Å, none at 7.13 Å and half at 9.08 Å", "energy_meV_per_magnetic_atom": -0.8}, {"order": "spins opposed in none of the U–U pairs at 4.08 Å, none at 7.13 Å and all at 9.08 Å", "energy_meV_per_magnetic_atom": -0.1}, {"order": "parallel spins", "energy_meV_per_magnetic_atom": 0}, {"order": "spins opposed in all of the U–U pairs at 4.08 Å, half at 7.13 Å and half at 9.08 Å", "energy_meV_per_magnetic_atom": 13.1}]}, "ground_state": {"method": "r²SCAN", "program": "dft", "energy_above_hull_meV_per_atom": 0}, "notes_on_the_results": {"notes": ["By their coarse meshes of k-points, the list's energies can be several meV off.", "The magnetic order is undecided, since the lowest states are too close to rank with confidence. One of them has opposed spins and no net moment, and the values are for another.", "No state is clearly lower than this one, of those found from eight collinear starts. The list's distances and energies, per U, are from rougher runs with fewer k-points, on the structure relaxed from parallel spins. With the two compared states relaxed and with the full k-points, the best other state lies 0.1 meV per U lower. That is so slight that parallel spins are shown by convention. The list leaves out further states, from 0.0 up.", "The rougher runs and the final ones disagree by far more than their k-points explain, so they probably reached different fillings of the orbitals. So the differences from parallel spins in the list aren't couplings of the spins, and the order is in doubt.", "Its bands and formation energy have no values with spin–orbit coupling, since the further runs for that didn't find the crystal's gap again, even without the coupling.", "The sizes of their spin moments in μB with the coupling, and in brackets without it, are: U 1.80 (1.92), net 1.90 (2.00) per formula unit."]}}